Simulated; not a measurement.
{"formula": "CaLa3Ag2", "space_group": "Pmc2_1", "property": "Bader charges", "method": {"name": "r²SCAN, with Bader's analysis of the density", "program": "our DFT code", "known_error": "In our tests on over 100 crystals, our DFT code's and VASP's mean charges of an element differed by 0.01 e in the median, and by about 0.3 e at most, in perchlorates, where our DFT code's match a calculation with all the electrons."}, "notes": ["Sites are numbered by element in the order of the structure's list, and are given only where an element's atoms differ by 0.05 e or more.", "A Bader charge is not an oxidation state: in a salt it's usually smaller, and in an alloy it also counts how the atoms share the space.", "Our own script averages the atoms' charges, and gives any maximum of the density on a bond between two like atoms of a non-metal or metalloid to those atoms.", "Electrons between the atoms, as in an electride, count as an atom's unless the density has a maximum there."], "values": {"mean_charges_e": {"Ca": 1.25, "La": 0.92, "Ag": -2.01}, "charges_of_unlike_sites_e": {"La1": 0.94, "La2": 0.96, "La3": 0.87}, "mean_basin_volumes_Å3": {"Ca": 17.4, "La": 29.7, "Ag": 40.2}}, "structure": {"cell": {"a": 5.266, "b": 9.552, "c": 7.432}, "sites": [["Ca", "2a", 0, 0.067, 0], ["La", "2a", 0, 0.3377, 0.3586], ["La", "2b", 0.5, 0.1736, 0.6659], ["La", "2b", 0.5, 0.4228, 0.0218], ["Ag", "2a", 0, 0.3455, 0.7745], ["Ag", "2b", 0.5, 0.1438, 0.2532]], "relaxed_in": "r²SCAN", "starting_structure": "a calculated one from the Alexandria database"}, "ground_state": {"method": "r²SCAN", "program": "our DFT code", "energy_above_hull_meV_per_atom": 23, "magnetic_order": "none"}, "run_times": {"this_property": ["Our DFT code, r²SCAN single point with Bader charges (12 atoms, 240 k-points): 22 s on 16 vCPUs (AMD EPYC)."]}}